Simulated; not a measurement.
{"material": "amorphous SiO₂/largely crystalline HfO₂ with an oxide layer of 50% La and 50% Pr", "family": "dipole layers between amorphous silica and largely crystalline hafnia", "design": {"dopant": "Pr", "codopant": "La", "share": 50}, "added_cations_1e14_per_cm2": {"La": 3.63, "Pr": 3.63}, "method": "Learned potentials made this structure. NEP89 quenched the two films, and PET-MAD relaxed them, and then, with every mass set to 25 u, melted the middle of the stack at 5000 K, held it at 3200 K for 4.5 ps, cooled it to 1400 K in 9 ps and then to 100 K, and relaxed it. r²SCAN in our DFT code at 500 eV (PAW, Γ point, dipole correction) then relaxed it for up to 12 steps, towards 0.12 eV/Å. Atoms tagged 0 stayed where the potentials put them, and those tagged 2 moved as one body. The undoped stacks' and crystalline oxides' values were calculated beforehand in our DFT code, with the same PAW files. A threshold shift is the vacuum step of a blank, which is the same stack with a layer of HfO₂, less this stack's. The learned potential is poor for open 4f shells, so it melted La in place of Pr, and only the DFT relaxation tells the two apart. There Pr is trivalent, with its 4f electrons held in the core, so their levels are left out of the gap.", "check_against_measurements": "This method missed its check: for six elements, differences between mean shifts were 0.32 V off, where 0.25 was allowed and predicting no change gives 0.44. That supports a large change's direction, and not its size. The other quantities are unchecked. No measured shift was compared for Pr.", "limits": "There is no silicon channel, gate metal or fixed charge, and the layer was put at the interface by hand. The potentials have no explicit long-range electrostatics. PET-MAD's energies favour large dipoles more than r²SCAN's do, so it probably exaggerates differences between layers. The slab's free faces can set its gap. The melt's height is fixed by an assumed volume for each oxide, which the added thickness mostly repeats.", "note": "This is one small glass. Its step scatters from glass to glass by 0.6 to 1.2 V, depending on the layer, so only the mean of many is a prediction. A state's shares are as our DFT code divides it among the atoms, and another division would give other shares.", "caution": "Some of these results are doubtful; see the notes after them.", "zero_of_the_shifts": "The blank only adds HfO₂ to HfO₂, which should shift nothing, yet its vacuum step lies 0.26 ± 0.05 V from that of the stack with no layer, for an unknown cause. So the zero of these shifts is unsure by about that much, and those from the blank were mostly more negative than the measured ones.", "threshold_shift_of_all_cells_V": {"mean": -0.665, "standard_error": 0.074, "cells": 126, "mean_from_the_stack_with_no_layer": -0.4}, "r2SCAN": {"vacuum_step_hafnia_less_silica_eV": -1.492, "slab_gap_eV": 4.11, "highest_filled_state_shares": {"O": 0.94, "Si": 0.0, "Hf": 0.04, "La": 0.01, "Pr": 0.01}, "lowest_empty_state_shares": {"O": 0.4, "Si": 0.0, "Hf": 0.4, "La": 0.2, "Pr": 0.01}, "threshold_shift_V": -0.452, "largest_force_left_eV_per_angstrom": 0.999, "dopants": {"La": {"effective_coordination_number": 5.56, "oxygen_bond_angstrom": 2.446, "share_of_its_oxygens_on_Si": 0.36, "share_of_its_oxygens_on_Hf": 0.68}, "Pr": {"effective_coordination_number": 5.9, "oxygen_bond_angstrom": 2.447, "share_of_its_oxygens_on_Si": 0.5, "share_of_its_oxygens_on_Hf": 0.62}}, "Si_O_Si_bridges": 42, "oxygens_on_one_Si": 12, "O_O_bonds": 0}, "structure_from_the_learned_potentials": {"cell_angstrom": [10.5, 10.5, 30.0], "elements": "O O O O O Si Si O Si Si Si Si O O O O O O Si O O O Si O Si Si O Si Si O O O O O O Si O O O O Si O O O O Si Si Si O O O Si Si Si O O O O O O O Si O O O Si O O Si Si O O Hf Hf O Hf Hf O Hf O O O O O Hf O O O O Hf O O Hf Hf Hf Hf Hf O Hf O O Hf Hf O O O O O O O O Hf O O Hf O Hf O O O O O Hf O O Hf O O O O O Hf O O O O Hf O Hf O O O Hf O O O La La La O Pr O Pr Pr O O Pr O O O O La O O", "tags": "11100010101011010011110001001100010111001110101101010011110111000111000021212112221112111112212111112221211122222222222121111112212221112112122211111111111111111111", "positions_angstrom": [[7.182, 0.598, 9.849], [1.213, 8.007, 9.759], [3.812, 2.892, 16.176], [3.056, 2.138, 5.527], [9.836, 2.84, 7.819], [6.588, 8.017, 8.776], [9.375, 8.209, 11.585], [6.633, 6.939, 7.572], [2.795, 8.243, 9.584], [5.746, 5.693, 7.084], [8.375, 1.591, 13.151], [9.728, 3.36, 6.265], [8.348, 3.216, 13.381], [4.966, 5.031, 15.8], [7.892, 8.933, 8.622], [0.672, 3.299, 11.983], [4.562, 0.267, 6.694], [6.863, 2.815, 7.76], [6.556, 7.267, 11.86], [8.253, 0.688, 14.46], [0.047, 8.399, 12.645], [6.466, 7.344, 10.234], [1.737, 2.535, 6.36], [1.404, 1.349, 7.436], [3.181, 6.99, 6.94], [0.515, 6.582, 10.032], [0.522, 5.616, 8.769], [4.098, 9.515, 7.561], [9.09, 4.526, 14.114], [9.8, 1.196, 12.391], [2.936, 9.624, 8.712], [5.341, 8.984, 8.45], [10.031, 4.957, 6.39], [1.99, 1.077, 11.998], [1.696, 6.51, 6.538], [0.596, 1.756, 11.54], [3.469, 8.236, 11.048], [9.965, 5.352, 13.02], [3.284, 7.019, 8.574], [5.412, 4.876, 8.445], [3.599, 0.918, 12.409], [0.456, 1.654, 9.955], [6.149, 5.805, 12.43], [1.871, 3.975, 7.129], [3.577, 7.4, 13.727], [6.883, 3.196, 6.165], [0.902, 4.844, 12.401], [3.821, 4.436, 16.825], [3.531, 8.483, 6.438], [2.029, 4.797, 13.533], [0.426, 2.668, 5.405], [3.97, 8.458, 12.603], [5.512, 3.273, 8.56], [0.095, 1.511, 8.392], [9.539, 6.968, 10.524], [9.181, 9.612, 10.736], [1.324, 5.78, 11.184], [8.005, 7.804, 12.37], [6.562, 4.777, 6.035], [4.705, 0.765, 11.191], [6.99, 1.591, 12.22], [8.47, 10.184, 9.4], [9.449, 0.382, 8.294], [4.343, 6.039, 6.36], [8.344, 2.953, 5.557], [6.165, 1.387, 10.82], [5.742, 2.808, 10.106], [5.599, 8.402, 12.529], [0.892, 5.282, 7.23], [4.426, 1.811, 6.318], [4.299, 2.592, 7.741], [5.72, 2.302, 5.47], [7.418, 1.899, 24.165], [0.478, 1.836, 20.556], [2.165, 0.756, 24.585], [0.464, 8.778, 20.388], [3.918, 1.906, 24.165], [5.542, 9.57, 20.968], [8.929, 7.605, 17.201], [2.162, 6.009, 24.593], [0.415, 3.159, 22.586], [9.165, 8.449, 24.534], [5.559, 1.796, 20.849], [1.678, 8.897, 15.716], [3.997, 0.357, 20.366], [5.67, 0.756, 24.588], [9.009, 1.666, 17.329], [9.731, 9.675, 17.16], [4.286, 1.765, 18.861], [7.754, 0.168, 16.794], [0.536, 0.088, 19.45], [0.413, 5.685, 22.778], [3.913, 7.159, 24.163], [0.39, 0.875, 17.485], [9.166, 9.817, 23.056], [3.093, 9.109, 17.076], [7.892, 5.787, 19.495], [6.46, 7.151, 20.08], [7.296, 2.839, 20.594], [8.807, 4.672, 20.886], [9.163, 6.007, 24.595], [0.414, 1.902, 24.166], [5.667, 9.82, 23.06], [3.686, 7.229, 16.83], [5.665, 6.012, 24.592], [2.396, 4.558, 20.824], [7.221, 6.521, 17.413], [7.185, 9.946, 18.548], [7.418, 0.434, 22.767], [5.665, 3.198, 24.54], [9.166, 3.194, 24.548], [2.164, 9.823, 23.056], [2.162, 8.45, 24.528], [0.414, 8.411, 22.576], [7.416, 7.156, 24.165], [0.414, 0.438, 22.77], [9.165, 4.566, 23.073], [7.425, 3.157, 22.587], [5.661, 8.452, 24.534], [5.622, 4.442, 20.963], [3.916, 8.411, 22.576], [7.18, 3.937, 18.891], [4.526, 1.252, 17.017], [2.571, 1.779, 20.778], [2.237, 4.781, 16.517], [7.411, 8.94, 20.248], [8.997, 1.857, 20.589], [7.42, 8.406, 22.578], [3.914, 5.684, 22.779], [3.571, 9.958, 13.111], [3.919, 0.437, 22.772], [5.665, 4.572, 23.07], [2.167, 3.197, 24.54], [7.701, 8.765, 15.939], [9.463, 5.486, 18.096], [1.505, 7.343, 19.476], [0.413, 7.158, 24.162], [0.67, 2.648, 18.764], [4.018, 3.369, 20.339], [9.164, 0.751, 24.586], [2.282, 9.547, 21.028], [7.417, 5.683, 22.779], [2.162, 4.57, 23.069], [3.917, 3.159, 22.583], [3.948, 2.174, 13.36], [7.724, 5.128, 14.761], [1.812, 6.67, 15.076], [1.803, 2.788, 14.816], [5.757, 7.374, 15.733], [0.517, 1.1, 15.465], [10.173, 9.494, 14.617], [6.43, 1.721, 16.558], [8.15, 3.772, 16.857], [5.764, 4.038, 13.668], [10.086, 3.958, 15.245], [9.013, 7.706, 19.374], [1.166, 5.076, 18.818], [9.162, 9.603, 21.026], [3.903, 4.477, 18.457], [3.83, 9.343, 18.99], [2.479, 0.621, 17.205], [4.052, 7.449, 20.379], [10.089, 7.174, 15.716], [4.769, 9.834, 16.303]]}, "structure_after_r2SCAN": {"cell_angstrom": [10.5, 10.5, 30.0], "elements": "O O O O O Si Si O Si Si Si Si O O O O O O Si O O O Si O Si Si O Si Si O O O O O O Si O O O O Si O O O O Si Si Si O O O Si Si Si O O O O O O O Si O O O Si O O Si Si O O Hf Hf O Hf Hf O Hf O O O O O Hf O O O O Hf O O Hf Hf Hf Hf Hf O Hf O O Hf Hf O O O O O O O O Hf O O Hf O Hf O O O O O Hf O O Hf O O O O O Hf O O O O Hf O Hf O O O Hf O O O La La La O Pr O Pr Pr O O Pr O O O O La O O", "tags": "11100010101011010011110001001100010111001110101101010011110111000111000021212112221112111112212111112221211122222222222121111112212221112112122211111111111111111111", "positions_angstrom": [[7.13, 0.642, 9.754], [1.148, 8.113, 9.575], [3.978, 3.58, 16.007], [3.056, 2.138, 5.527], [9.836, 2.84, 7.819], [6.588, 8.017, 8.776], [9.308, 8.315, 11.579], [6.633, 6.939, 7.572], [2.756, 8.253, 9.563], [5.746, 5.693, 7.084], [8.491, 1.868, 12.998], [9.728, 3.36, 6.265], [8.529, 3.451, 13.234], [5.087, 5.817, 15.749], [7.892, 8.933, 8.622], [0.512, 3.564, 11.492], [4.562, 0.267, 6.694], [6.863, 2.815, 7.76], [6.505, 7.315, 11.878], [8.282, 1.056, 14.339], [-0.005, 8.538, 12.641], [6.458, 7.353, 10.239], [1.737, 2.535, 6.36], [1.404, 1.349, 7.436], [3.181, 6.99, 6.94], [0.447, 6.718, 9.921], [0.522, 5.616, 8.769], [4.098, 9.515, 7.561], [9.207, 4.698, 14.031], [9.927, 1.382, 12.339], [2.936, 9.624, 8.712], [5.341, 8.984, 8.45], [10.031, 4.957, 6.39], [2.11, 1.585, 12.103], [1.696, 6.51, 6.538], [0.677, 1.961, 11.443], [3.347, 8.245, 11.065], [9.998, 5.55, 12.858], [3.284, 7.019, 8.574], [5.412, 4.876, 8.445], [3.709, 1.124, 12.437], [0.608, 1.553, 9.909], [6.128, 5.913, 12.533], [1.871, 3.975, 7.129], [3.57, 7.658, 13.781], [6.883, 3.196, 6.165], [0.871, 4.963, 12.162], [3.866, 5.146, 16.582], [3.531, 8.483, 6.438], [2.002, 4.861, 13.272], [0.426, 2.668, 5.405], [3.949, 8.61, 12.557], [5.512, 3.273, 8.56], [0.095, 1.511, 8.392], [9.496, 7.105, 10.474], [9.101, 9.729, 10.764], [1.329, 6.08, 11.117], [7.961, 7.889, 12.37], [6.562, 4.777, 6.035], [4.789, 0.875, 11.236], [7.171, 1.751, 12.063], [8.425, 10.22, 9.376], [9.449, 0.382, 8.294], [4.343, 6.039, 6.36], [8.344, 2.953, 5.557], [6.222, 1.484, 10.788], [5.738, 2.869, 10.093], [5.566, 8.55, 12.42], [0.892, 5.282, 7.23], [4.426, 1.811, 6.318], [4.299, 2.592, 7.741], [5.72, 2.302, 5.47], [7.457, 3.113, 23.856], [0.523, 3.226, 20.161], [2.204, 1.97, 24.276], [0.503, 10.054, 20.043], [3.956, 3.12, 23.856], [5.587, 10.781, 20.689], [9.067, 8.404, 17.219], [2.201, 7.224, 24.284], [0.454, 4.373, 22.277], [9.204, 9.663, 24.225], [5.539, 2.994, 20.636], [1.704, 9.229, 15.484], [3.997, 1.524, 20.13], [5.709, 1.97, 24.279], [8.943, 2.441, 17.02], [9.978, 10.387, 17.17], [4.31, 2.811, 18.607], [7.682, 0.997, 16.433], [0.607, 1.387, 19.235], [0.452, 6.899, 22.469], [3.952, 8.374, 23.854], [0.306, 1.698, 17.202], [9.205, 11.031, 22.747], [2.857, 9.706, 17.009], [7.666, 6.775, 19.425], [6.339, 8.297, 19.863], [7.365, 3.841, 20.349], [8.828, 5.699, 20.657], [9.202, 7.222, 24.286], [0.454, 3.116, 23.857], [5.706, 11.034, 22.751], [3.877, 8.059, 17.555], [5.704, 7.226, 24.283], [2.474, 5.84, 20.468], [7.347, 7.312, 17.376], [7.072, 10.974, 18.262], [7.457, 1.648, 22.458], [5.704, 4.412, 24.231], [9.205, 4.408, 24.239], [2.203, 11.037, 22.747], [2.201, 9.665, 24.22], [0.453, 9.625, 22.267], [7.455, 8.37, 23.856], [0.453, 1.652, 22.461], [9.204, 5.78, 22.764], [7.464, 4.371, 22.278], [5.7, 9.666, 24.226], [5.752, 5.678, 20.596], [3.955, 9.626, 22.267], [7.301, 4.855, 18.633], [4.449, 1.78, 16.944], [2.567, 3.021, 20.477], [2.384, 5.692, 16.176], [7.424, 10.034, 19.99], [9.078, 2.926, 20.308], [7.459, 9.62, 22.269], [3.953, 6.898, 22.47], [3.474, 10.119, 12.972], [3.958, 1.652, 22.463], [5.704, 5.786, 22.761], [2.206, 4.411, 24.231], [7.822, 9.486, 15.912], [9.74, 6.597, 18.179], [1.549, 8.864, 18.702], [0.452, 8.372, 23.853], [0.525, 3.936, 18.299], [4.096, 4.502, 20.051], [9.203, 1.965, 24.277], [2.324, 10.704, 20.709], [7.456, 6.898, 22.47], [2.201, 5.784, 22.76], [3.956, 4.373, 22.274], [4.164, 2.274, 13.459], [7.937, 5.258, 14.853], [1.46, 7.077, 14.379], [2.031, 3.028, 14.661], [5.684, 8.137, 15.888], [0.413, 1.576, 15.176], [10.14, 9.953, 14.564], [6.2, 2.235, 15.991], [8.875, 4.772, 17.045], [5.831, 4.227, 14.122], [10.37, 4.313, 15.08], [8.851, 8.661, 19.322], [1.539, 6.437, 18.364], [9.191, 10.783, 20.682], [3.9, 5.312, 18.191], [3.975, 10.696, 18.63], [2.394, 1.473, 16.824], [4.114, 8.648, 19.983], [10.093, 7.733, 15.68], [4.509, 10.342, 16.088]]}, "notes_on_the_results": {"known_limit": "Where our DFT code holds a lanthanide's 4f shell in the core, it uses pslibrary's PAW files with an added f projector. That projector was set by agreement with VASP, so a repeat in VASP isn't wholly independent. "}, "run_times": ["melt and quench of 2 cells with the learned potential PET-MAD, 64 runs (164 atoms): 2,612 to 6,873 s each on 4 vCPUs (AMD EPYC, Intel Xeon).", "r²SCAN relaxation in our DFT code, 126 runs (164 atoms): 172 to 1,145 s each on 16 vCPUs (AMD EPYC, Intel Xeon).", "HSE06 single point in our DFT code, 4 runs (164 atoms): 485 to 807 s each on 16 vCPUs (AMD EPYC, Intel Xeon)."]}